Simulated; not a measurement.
{"formula": "Bi2GeO5", "space_group": "Cmc2_1", "property": "Seebeck coefficient against doping and temperature", "of": {"carriers": "electrons"}, "method": {"name": "Boltzmann equation at a constant relaxation time, on r²SCAN's bands with spin–orbit coupling", "program": "The DFT code and BoltzTraP2 26.3.1", "known_error": "In our only tests with gaps over 1 eV in r²SCAN, on three oxides and TiCoSb, whose gaps reach 2.2 eV, it fell short of all 14 measured coefficients, typically by a third."}, "notes": ["BoltzTraP2 interpolated the bands from 172 k-points that symmetry leaves distinct, and misses further points near the edges by about 1 meV.", "Each mass is that of one parabolic band with as many electrons and the same conductivity or Seebeck coefficient.", "The values without an axis are for grains of all orientations side by side.", "While one sign of carrier conducts, the coefficient depends on how the relaxation time changes with energy, and not on its length. The second set of values has scattering in proportion to the density of states, which in doped crystals missed measurements by more, nearly always falling short, and sometimes had the wrong sign.", "The highest power factor is sought among the dopings of 10¹⁷ to 10²¹ per cm³ that give the coefficient the carriers' own sign, and leave the Fermi level within 0.5 eV of the gap.", "Doping only moves the Fermi level in the static crystal's bands, which is crude at 10²¹ per cm³. Phonon drag and polarons are left out, and whether the crystal can be so doped or so heated isn't calculated.", "The remaining notes are on the crystal's structure and ground state.", "With spin–orbit coupling a gap in r²SCAN is usually too narrow, so it needn't be nearer the real one than the gap without."], "caution": "The crystal's structure or ground state is in some doubt; see the notes after the results.", "values": {"net_doping_per_cm3": [1e+18, 1e+19, 1e+20, 1e+21], "seebeck_coefficient_microvolt_per_K": {"300 K": [-443, -250, -95, -15], "600 K": [-539, -343, -162, -29], "900 K": [-591, -394, -204, -46]}, "seebeck_coefficient_with_scattering_by_density_of_states_microvolt_per_K": {"300 K": [-388, -198, -57, -6], "600 K": [-482, -287, -116, -8], "900 K": [-538, -342, -159, -12]}, "seebeck_coefficient_by_axis_microvolt_per_K": {"a": {"300 K": [-429, -236, -75, -10], "600 K": [-509, -312, -127, -23], "900 K": [-554, -356, -165, -53]}, "b": {"300 K": [-446, -253, -98, -13], "600 K": [-543, -347, -165, -26], "900 K": [-594, -397, -206, -40]}, "c": {"300 K": [-445, -252, -98, -16], "600 K": [-544, -348, -166, -32], "900 K": [-597, -399, -209, -50]}}, "conductivity_over_relaxation_time_1e18_per_ohm_m_s": {"300 K": [0.046, 0.46, 4.4, 33], "600 K": [0.044, 0.44, 4.2, 32], "900 K": [0.042, 0.42, 4.0, 30]}, "conductivity_over_relaxation_time_by_axis_1e18_per_ohm_m_s": {"a": {"300 K": [0.019, 0.19, 1.5, 4.8], "600 K": [0.016, 0.15, 1.3, 4.7], "900 K": [0.013, 0.12, 1.1, 4.8]}, "b": {"300 K": [0.057, 0.57, 5.6, 44], "600 K": [0.056, 0.56, 5.5, 42], "900 K": [0.054, 0.54, 5.3, 40]}, "c": {"300 K": [0.061, 0.61, 6.0, 50], "600 K": [0.06, 0.6, 5.9, 49], "900 K": [0.058, 0.58, 5.7, 46]}}, "fermi_level_above_the_conduction_band_bottom_eV": {"300 K": [-0.07, 0.0, 0.11, 0.47], "600 K": [-0.19, -0.07, 0.08, 0.46], "900 K": [-0.34, -0.16, 0.05, 0.45]}, "conductivity_mass_in_electron_masses": {"300 K": [0.62, 0.62, 0.64, 0.86], "600 K": [0.64, 0.65, 0.67, 0.88], "900 K": [0.68, 0.68, 0.7, 0.93]}, "seebeck_mass_in_electron_masses": {"300 K": [0.68, 0.68, 0.73, 0.48], "600 K": [0.71, 0.72, 0.73, 0.49], "900 K": [0.71, 0.71, 0.71, 0.51]}, "highest_power_factor_over_relaxation_time_1e10_W_per_m_K2_s": {"300 K": 4.0, "600 K": 11, "900 K": 18}, "doping_at_that_power_factor_per_cm3": {"300 K": 7e+19, "600 K": 1e+20, "900 K": 2e+20}, "seebeck_coefficient_at_that_power_factor_microvolt_per_K": {"300 K": -113, "600 K": -138, "900 K": -157}, "gap_of_these_bands_eV": 2.74}, "structure": {"cell": {"a": 15.722, "b": 5.52, "c": 5.402}, "sites": [["Bi", "8b", 0.1684, 0.2194, 0], ["Ge", "4a", 0, 0.3138, 0.4577], ["O", "4a", 0, 0.4164, 0.7717], ["O", "8b", 0.0959, 0.1682, 0.4064], ["O", "8b", 0.2481, 0.0147, 0.7235]], "relaxed_in": "r²SCAN", "starting_structure": "a calculated one from the Materials Project"}, "ground_state": {"method": "r²SCAN", "program": "dft", "energy_above_hull_meV_per_atom": 8, "magnetic_order": "none"}, "notes_on_the_results": {"notes": ["The bands have a gap of 2.74 eV, against a gap of 3.01 eV without spin–orbit coupling.", "Within 0.3 eV of their bottom, the conduction bands have minima at the zone-boundary point k = (1, 0, 0) (one valley). Here k is in the reciprocal axes of the conventional cell. Valleys with a barrier of under 15 meV between them count as one.", "The remaining notes are on the crystal's structure and ground state.", "Learned potentials relaxed some other structures of this formula and put them higher, and DFT didn't calculate them, so one may still be lower.", "Without spin–orbit coupling, a wide gap in r²SCAN of an oxide of Bi is typically within about 10% of the measured edge of absorption."]}, "run_times": {"this_property": ["r²SCAN+SOC single point with band energies, 3 runs (16 atoms, 36 k-points): from 51 s (bands at 42 k-points) to 3.4 min (bands at 93 k-points) on 16 vCPUs (AMD EPYC), summing to 7.0 min.", "BoltzTraP2, band interpolation and Boltzmann transport (16 atoms, 22 bands, 172 irreducible k-points): 8 s on 4 vCPUs (AMD EPYC).", "BoltzTraP2, band interpolation and search for valleys (16 atoms, 22 bands, 172 irreducible k-points): 4 s on 4 vCPUs (AMD EPYC).", "Together these used 1.9 vCPU-hours."]}}